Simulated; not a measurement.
{"formula": "Sr6Co(CN2)2N3", "space_group": "P2_12_12", "property": "phonon spectrum", "method": {"name": "harmonic phonons by finite displacements in r²SCAN", "program": "The DFT code for the forces and phonopy 4.13 for the interpolation, with our own scripts for the force constants and sums", "known_error": "In our tests of r²SCAN on magnetic insulators, mostly with a U, the highest optical frequency at Γ, without any longitudinal shift, was typically 1% from the measured one and at worst 35% (17 crystals), and the entropy, which lacks the spins' part, up to 22% too low (4)."}, "notes": ["The force constants are from frozen waves at 12 distinct wavevectors, on a superlattice that is at least 15 Å across.", "The LO–TO splitting is from Born charges and ε∞ found by perturbation theory with PBEsol+U, on the crystal as relaxed in PBEsol+U, with a U of 3.32 eV on Co, so the longitudinal modes and the highest frequency are less sure than the rest.", "The optical frequencies at Γ are without the shift of the longitudinal modes.", "The sums over the modes are given whether or not the crystal survives to each temperature, and leave out anharmonicity, thermal expansion and the spins' part.", "An instability between the calculated wavevectors could be missed, as could a weak one to a uniform strain.", "The Debye temperature is that of a Debye spectrum with the same mean frequency, and can lie far from the usual one, which rests on the sound waves.", "The dispersion's lines are in the reciprocal axes of the conventional cell, and run from Γ up to the wave that doubles the primitive cell. A point with * is interpolated, which is least sure for the lowest branches, and can make a real mode imaginary. At ζ = 0 the longitudinal modes have their shift for that direction. Only the lowest and the highest modes are listed, and … stands for the rest.", "Wavevectors q are in the reciprocal axes of the conventional cell.", "The remaining notes are on the crystal's structure and ground state.", "r²SCAN can choose the wrong magnetic order, or give one to a crystal that really has none."], "caution": "The crystal's structure or ground state is in some doubt; see the notes after the results.", "values": {"has_imaginary_modes": false, "highest_frequency_cm-1": 2063, "optical_frequencies_at_gamma_cm-1": [34, 45, 67, 69, 69, 75, 77, 78, 83, 84, 88, 90, 91, 95, 97, 101, 102, 103, 109, 110, 111, 122, 126, 128, 131, 132, 132, 135, 138, 139, 140, 160, 161, 161, 166, 168, 169, 170, 170, 172, 184, 186, 191, 206, 208, 208, 213, 214, 218, 226, 229, 233, 234, 235, 235, 248, 249, 258, 259, 261, 266, 275, 291, 293, 312, 341, 345, 373, 381, 392, 394, 401, 419, 639, 642, 644, 645, 666, 666, 666, 666, 680, 680, 680, 682, 1286, 1286, 1286, 1286, 2014, 2015, 2045, 2056], "highest_longitudinal_frequency_at_gamma_cm-1": 2063, "frequencies_at_zone_boundary_cm-1": {"q = (0, 1/2, 0)": [24, 24, 30, 30, 52, 52, 68, 68, 75, 75, 79, 79, 87, 87, 91, 91, 95, 95, 100, 100, 107, 107, 115, 115, 120, 120, 128, 128, 133, 133, 137, 137, 144, 144, 163, 163, 165, 165, 166, 166, 173, 173, 183, 183, 189, 189, 207, 207, 214, 214, 224, 224, 226, 226, 230, 230, 237, 237, 252, 252, 260, 260, 271, 271, 291, 291, 308, 308, 343, 343, 383, 383, 394, 394, 420, 420, 640, 640, 649, 649, 666, 666, 666, 666, 679, 679, 682, 682, 1286, 1286, 1286, 1286, 2015, 2015, 2053, 2053], "q = (1/2, 0, 0)": [38, 38, 45, 45, 54, 54, 69, 69, 72, 72, 83, 83, 85, 85, 93, 93, 95, 95, 102, 102, 107, 107, 114, 114, 117, 117, 123, 123, 130, 130, 135, 135, 150, 150, 155, 155, 163, 163, 167, 167, 178, 178, 183, 183, 186, 186, 208, 208, 215, 215, 222, 222, 228, 228, 232, 232, 242, 242, 246, 246, 262, 262, 263, 263, 273, 273, 287, 287, 366, 366, 386, 386, 401, 401, 427, 427, 641, 641, 661, 661, 666, 666, 668, 668, 679, 679, 681, 681, 1286, 1286, 1286, 1286, 2032, 2032, 2047, 2047], "q = (1/2, 1/2, 0)": [40, 40, 49, 49, 53, 53, 58, 58, 77, 77, 83, 83, 89, 89, 94, 94, 99, 99, 103, 103, 107, 107, 112, 112, 113, 113, 119, 119, 126, 126, 136, 136, 155, 155, 161, 161, 164, 164, 171, 171, 176, 176, 177, 177, 190, 190, 206, 206, 214, 214, 222, 222, 228, 228, 231, 231, 244, 244, 248, 248, 260, 260, 262, 262, 274, 274, 287, 287, 365, 365, 390, 390, 396, 396, 430, 430, 643, 643, 658, 658, 666, 666, 667, 667, 680, 680, 680, 680, 1286, 1286, 1286, 1286, 2034, 2034, 2043, 2043], "q = (0, 0, 1/2)": [80, 86, 88, 88, 90, 98, 98, 103, 104, 104, 106, 110, 111, 113, 113, 113, 115, 116, 124, 124, 126, 127, 128, 130, 132, 134, 140, 141, 144, 145, 149, 154, 155, 156, 157, 167, 168, 170, 171, 174, 177, 179, 180, 186, 187, 189, 191, 192, 195, 203, 216, 216, 225, 229, 236, 238, 239, 241, 248, 252, 252, 257, 259, 261, 266, 271, 292, 293, 331, 333, 394, 396, 400, 400, 402, 402, 608, 608, 621, 621, 666, 666, 666, 667, 678, 678, 678, 678, 1285, 1285, 1286, 1286, 2028, 2028, 2042, 2043], "q = (1/2, 0, 1/2)": [80, 80, 84, 84, 95, 95, 99, 99, 101, 101, 106, 106, 110, 110, 112, 112, 118, 118, 120, 120, 128, 128, 134, 134, 135, 135, 140, 140, 146, 146, 157, 157, 160, 160, 161, 161, 166, 166, 175, 175, 178, 178, 180, 180, 185, 185, 191, 191, 198, 198, 220, 220, 222, 222, 238, 238, 240, 240, 250, 250, 254, 254, 258, 258, 278, 278, 291, 291, 329, 329, 390, 390, 396, 396, 407, 407, 607, 607, 623, 623, 666, 666, 666, 666, 678, 678, 679, 679, 1285, 1285, 1285, 1285, 2035, 2035, 2035, 2035], "q = (1/2, 1/2, 1/2)": [80, 80, 84, 84, 95, 95, 98, 98, 101, 101, 108, 108, 110, 110, 112, 112, 115, 115, 119, 119, 125, 125, 135, 135, 138, 138, 138, 138, 146, 146, 157, 157, 158, 158, 164, 164, 168, 168, 171, 171, 179, 179, 179, 179, 185, 185, 193, 193, 197, 197, 219, 219, 222, 222, 237, 237, 240, 240, 251, 251, 256, 256, 258, 258, 278, 278, 291, 291, 329, 329, 389, 389, 397, 397, 407, 407, 607, 607, 623, 623, 666, 666, 666, 666, 678, 678, 678, 678, 1285, 1285, 1285, 1285, 2035, 2035, 2035, 2035], "q = (0, 1/2, 1/2)": [83, 83, 88, 88, 93, 93, 101, 101, 105, 105, 107, 107, 110, 110, 114, 114, 117, 117, 121, 121, 129, 129, 130, 130, 132, 132, 141, 141, 144, 144, 150, 150, 154, 154, 164, 164, 170, 170, 172, 172, 178, 178, 182, 182, 188, 188, 192, 192, 200, 200, 216, 216, 228, 228, 236, 236, 241, 241, 247, 247, 257, 257, 260, 260, 269, 269, 293, 293, 332, 332, 396, 396, 399, 399, 402, 402, 608, 608, 621, 621, 666, 666, 666, 666, 678, 678, 679, 679, 1285, 1285, 1286, 1286, 2028, 2028, 2042, 2042]}, "dispersion_cm-1": {"(ζ, 0, 0)": {"ζ = 0": [0, 0, 0, 34, 45, 67, 69, 70, 75, 77, 78, 83, 84, 88, 90, 91, 95, "…", 1286, 2015, 2037, 2045, 2056], "ζ = 1/4*": [21, 23, 38, 45, 53, 60, 64, 65, 68, 79, 79, 82, 84, 84, 89, "…", 1286, 2021, 2040, 2041, 2053], "ζ = 1/2": [38, 38, 45, 45, 54, 54, 69, 69, 72, 72, 83, 83, 85, 85, 93, 93, 95, 95, 102, 102, 107, 107, 114, 114, 117, 117, 123, 123, 130, 130, "…", 681, 681, 1286, 1286, 1286, 1286, 2032, 2032, 2047, 2047]}, "(0, ζ, 0)": {"ζ = 0": [0, 0, 0, 34, 45, 67, 69, 69, 75, 77, 78, 84, 84, 88, 90, 91, 95, "…", 1286, 2014, 2015, 2049, 2056], "ζ = 1/4*": [13, 15, 27, 32, 41, 65, 66, 73, 73, 78, 79, 81, 85, 86, 90, "…", 1286, 2014, 2015, 2050, 2055], "ζ = 1/2": [24, 24, 30, 30, 52, 52, 68, 68, 75, 75, 79, 79, 87, 87, 91, 91, 95, 95, 100, 100, 107, 107, 115, 115, 120, 120, 128, 128, 133, 133, "…", 681, 681, 1286, 1286, 1286, 1286, 2015, 2015, 2053, 2053]}, "(0, 0, ζ)": {"ζ = 0": [0, 0, 0, 34, 45, 67, 69, 69, 75, 78, 82, 83, 87, 88, 91, 93, 95, "…", 1286, 2014, 2015, 2045, 2063], "ζ = 1/4": [47, 57, 68, 72, 75, 83, 88, 90, 92, 93, 94, 103, 103, 106, 106, "…", 1286, 2022, 2022, 2047, 2052], "ζ = 1/2": [80, 86, 88, 88, 90, 98, 98, 103, 104, 104, 106, 111, 111, 113, 113, 113, "…", 1286, 1286, 2028, 2028, 2042, 2043]}}, "density_of_states": {"bin_width_cm-1": 200, "percent_of_modes": [50, 27, 2, 12, 0, 0, 4, 0, 0, 0, 4]}, "mean_frequency_cm-1": 368, "mean_frequency_by_element_cm-1": {"Sr": 130, "Co": 207, "C": 859, "N": 455}, "debye_temperature_of_the_mean_frequency_K": 707, "widest_gap_cm-1": 728, "branch_groups": [{"branches": 76, "range_cm-1": [0, 430], "kinetic_energy_percent": {"Sr": 47, "N": 41}}, {"branches": 12, "range_cm-1": [607, 682], "kinetic_energy_percent": {"C": 49, "N": 46}}, {"branches": 4, "range_cm-1": [1285, 1286], "kinetic_energy_percent": {"N": 100}}, {"branches": 4, "range_cm-1": [2014, 2063], "kinetic_energy_percent": {"C": 70, "N": 30}}], "zero_point_energy_meV_per_atom": 68.5, "vibrational_free_energy_meV_per_atom": {"50 K": 68, "100 K": 65, "200 K": 52, "298 K": 29, "600 K": -77, "1000 K": -271}, "vibrational_entropy_J_per_K_mol_atoms": {"50 K": 2.3, "100 K": 8.1, "200 K": 18.3, "298 K": 25.7, "600 K": 40.6, "1000 K": 52.4}, "isochoric_heat_capacity_J_per_K_mol_atoms": {"50 K": 5.1, "100 K": 11.7, "200 K": 17.3, "298 K": 19.8, "600 K": 22.6, "1000 K": 23.8}, "isochoric_specific_heat_at_298_K_J_per_g_K": 0.447, "mean_on_site_force_constant_N_per_m": {"Sr": 103, "Co": 220, "C": 850, "N": 318}, "rms_displacement_along_one_axis_at_298_K_Å": {"Sr": 0.093, "Co": 0.084, "C": 0.102, "N": 0.113}, "rms_displacement_along_one_axis_at_0_K_Å": {"Sr": 0.042, "Co": 0.043, "C": 0.06, "N": 0.068}, "rms_displacement_by_axis_at_298_K_Å": {"Sr": {"a": 0.091, "b": 0.092, "c": 0.095}, "Co": {"a": 0.081, "b": 0.086, "c": 0.085}, "C": {"a": 0.095, "b": 0.092, "c": 0.117}, "N": {"a": 0.101, "b": 0.116, "c": 0.12}}}, "structure": {"cell": {"a": 9.853, "b": 14.619, "c": 3.856}, "sites": [["Sr", "4c", 0.0723, 0.3897, 0.4384], ["Sr", "4c", 0.0936, 0.8377, 0.9936], ["Sr", "4c", 0.2453, 0.559, 0.9385], ["Co", "2a", 0, 0, 0.5223], ["C", "4c", 0.2294, 0.2213, 0.6864], ["N", "2b", 0, 0.5, 0.9333], ["N", "4c", 0.136, 0.2498, 0.8688], ["N", "4c", 0.1659, 0.947, 0.5259], ["N", "4c", 0.1687, 0.694, 0.4675]], "relaxed_in": "r²SCAN", "starting_structure": "a calculated one from the Materials Project"}, "ground_state": {"method": "r²SCAN", "program": "dft", "energy_above_hull_meV_per_atom": 0, "magnetic_order": "antiferromagnetic"}, "notes_on_the_results": {"notes": ["The zone's boundary is listed only where a wave doubles the cell. The softest mode there has 77% of its kinetic energy on Sr and 12% on N, and moves the atoms mostly along c.", "The forces are those of its calculated antiferromagnetic order at 0 K.", "The remaining notes are on the crystal's structure and ground state.", "Without a U, the gap in r²SCAN of a compound with moments on an open d shell can be several times too narrow."]}, "run_times": {"this_property": ["r²SCAN single point, 317 runs (spin-polarised): from 78 s (64 atoms, 32 k-points) to 20 min (128 atoms, 16 k-points) on 16 vCPUs, summing to 27 h.", "PBEsol+U single point, 3 runs (64 atoms, spin-polarised): from 26 s (12 k-points) to 87 s (36 k-points) on 16 vCPUs (AMD EPYC), summing to 2.5 min.", "PBEsol+U search for the lowest filling of the orbitals (64 atoms, 4 k-points, spin-polarised, light settings): 84 s on 16 vCPUs (AMD EPYC).", "PBEsol+U relaxation (64 atoms, 12 k-points, spin-polarised, 7 steps): 68 s on 16 vCPUs (AMD EPYC).", "PBEsol+U single point with band energies, 2 runs (64 atoms, 36 k-points, spin-polarised): 87 s (bands at 4 k-points) and 2.2 min (bands at 28 k-points) on 16 vCPUs (AMD EPYC).", "PBEsol+U DFPT permittivity and Born charges with their ground state (64 atoms, 24 k-points, 96-point k-mesh for the field's response in a reduced basis, spin-polarised): 55 min on 32 vCPUs (Intel Xeon).", "phonopy, phonon spectrum and thermal properties from given force constants (32 atoms): 7 s on 4 vCPUs (AMD EPYC).", "phonopy, phonon density of states from given force constants (32 atoms): 3 s on 4 vCPUs (AMD EPYC).", "phonopy, phonon dispersion from given force constants (32 atoms): 2 s on 4 vCPUs (AMD EPYC).", "Together these used 461 vCPU-hours."]}}